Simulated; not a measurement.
{"material": "amorphous Si₄₂Al₂₃Zr₂₃Sr₁₂ oxynitride with 44% N", "nominal_atomic_percent": {"Al": 9.4, "N": 26.02, "O": 33.11, "Si": 17.17, "Sr": 4.9, "Zr": 9.4}, "how_its_cells_were_made": "The learned potential PET-MAD-S 1.6 cooled 6 melts of about 101 atoms (starting temperature 3900 to 4200 K) at 86 to 91 K/ps, with its pressure corrected to DFT's, to 45% of their starting temperature, and then to 300 K in a few ps. VASP, in r²SCAN+rVV10 without spin, then relaxed each glass's atoms and volume at 0 K. Springs kept the hot anions from pairing. So fast a quench leaves more disorder than a real glass has, and the composition may really crystallise or unmix.", "cell": "Number 1 of 6. One cell's values scatter about the glass's.", "atoms_in_the_cell": {"Al": 10, "N": 26, "O": 33, "Si": 17, "Sr": 5, "Zr": 9}, "structure": {"method": "A learned potential's quench, last relaxed in r²SCAN+rVV10 by our DFT code.", "cubic_cell_side_angstrom": 10.819, "positions_angstrom": {"Al": [[7.32, 7.65, 2.94], [0.09, 9.88, 0.78], [1.4, 3.91, 6.86], [1.66, 4.36, 3.37], [1.83, 10.65, 4.07], [10.11, 8.75, 8.81], [10.51, 8.04, 4.57], [7.6, 6.59, 7.97], [4.0, 4.2, 5.24], [2.13, 8.28, 2.69]], "N": [[7.83, 4.85, 7.23], [10.45, 0.55, 1.85], [5.06, 4.72, 6.75], [1.76, 2.06, 7.0], [4.96, 5.17, 3.99], [4.11, 3.93, 10.35], [5.43, 9.93, 1.08], [3.74, 2.4, 4.89], [2.37, 5.74, 0.09], [8.51, 0.67, 5.87], [4.95, 0.71, 9.61], [3.38, 9.6, 3.39], [6.8, 5.98, 9.59], [2.76, 6.79, 3.58], [3.07, 3.77, 2.35], [2.17, 4.73, 5.29], [7.18, 7.26, 1.08], [0.27, 0.58, 4.84], [9.26, 2.32, 7.87], [6.46, 2.49, 7.33], [4.21, 6.19, 8.82], [3.55, 7.16, 6.16], [2.3, 1.1, 2.81], [8.65, 8.06, 7.94], [7.06, 0.12, 7.95], [5.36, 7.92, 3.23]], "O": [[4.99, 1.77, 2.73], [6.0, 9.68, 5.5], [3.4, 8.18, 1.34], [0.75, 7.94, 1.41], [4.29, 0.99, 7.15], [7.11, 4.37, 2.22], [3.97, 8.88, 9.72], [6.44, 9.01, 9.83], [9.34, 4.73, 9.33], [6.96, 3.72, 4.84], [9.24, 3.07, 1.1], [7.02, 3.49, 10.22], [0.84, 9.13, 3.67], [0.72, 7.78, 9.12], [8.36, 1.59, 3.09], [7.94, 9.36, 2.7], [9.75, 6.01, 0.8], [9.66, 7.35, 3.14], [2.83, 10.64, 5.61], [6.11, 7.27, 7.12], [0.52, 5.51, 2.72], [10.52, 4.33, 6.84], [8.01, 0.65, 0.63], [7.49, 6.2, 3.97], [4.61, 5.89, 1.49], [1.29, 2.12, 0.45], [1.59, 9.91, 10.78], [0.52, 3.0, 2.98], [9.6, 9.25, 10.59], [0.79, 7.1, 5.49], [2.0, 4.46, 8.44], [10.64, 10.26, 8.0], [9.19, 8.99, 5.18]], "Si": [[6.56, 4.91, 3.65], [5.62, 1.01, 8.08], [0.98, 1.73, 1.99], [3.52, 2.22, 3.13], [10.56, 6.7, 1.98], [3.06, 5.1, 9.46], [4.7, 6.43, 7.18], [4.5, 9.12, 2.21], [2.25, 6.48, 5.22], [9.01, 1.54, 1.55], [6.61, 4.0, 6.45], [4.38, 6.46, 3.09], [5.1, 9.98, 10.21], [7.94, 1.45, 7.31], [9.26, 4.04, 7.85], [3.5, 4.71, 0.99], [3.07, 1.39, 6.13]], "Sr": [[0.35, 4.18, 10.68], [5.95, 1.93, 0.73], [9.31, 3.96, 3.64], [6.22, 1.21, 4.58], [2.39, 1.03, 9.49]], "Zr": [[2.19, 7.97, 10.34], [5.57, 7.23, 10.61], [5.73, 4.29, 9.01], [7.99, 5.07, 0.28], [9.39, 10.8, 4.07], [7.71, 9.39, 0.68], [10.7, 0.99, 6.79], [7.74, 9.38, 6.68], [4.28, 8.89, 5.12]]}}, "density": {"method": "The volume that VASP's r²SCAN+rVV10 gave after the learned potential's quench.", "known_error": "It was 4% from the measured density (root mean square) in 45 oxide glasses and dense films.", "g_per_cm3": 3.8}, "thermal_conductivity": {"method": "Calculated by the harmonic theory of Allen and Feldman, in r²SCAN+rVV10 without spin, by our plane-wave PAW DFT code. That relaxed the cell's atoms again at its volume, to 0.003 eV/Å, and found its force constants by perturbation theory, at 500 eV and Γ. They were interpolated to 4×4×4 wavevectors, with the long-ranged forces of the Born charges. A mode's diffusivity sums its couplings to the others by the heat flux, and we gave that sum's delta function a Gaussian's standard deviation of 1.4 meV, which is four spacings of the lower half of the modes. The modes have Bose–Einstein statistics, and the structure is frozen at every temperature. Anharmonicity, the long free paths of sound waves, any electrons' heat and a film's interfaces are left out.", "known_error": "It usually reads low, and it failed its check on films. For about 55 bulk oxide glasses at room temperature, it gave a median 0.8 of the measured value, and 0.65 to 1.1 for eight in ten. About a quarter of those were measured as diffusivities, which we multiplied by our own heat capacities. For 19 oxide and nitride films the median was 0.8 too, but that range was 0.5 to 1.6, and it predicted the changes between one laboratory's films no better than assuming none. In–Zn and In–Ga–Zn oxides read 0.45 to 0.75, and no oxide of Hf or Zr could be checked. Other temperatures are nearly unchecked, and the cold values can be much lower still, as Si₃N₄'s was at 100 K.", "at_300_k_w_per_m_k": 0.84, "along_x_y_and_z_at_300_k_w_per_m_k": [0.924, 0.806, 0.79], "by_temperature_w_per_m_k": {"100 K": 0.39, "150 K": 0.557, "200 K": 0.68, "250 K": 0.772, "300 K": 0.84, "400 K": 0.932, "500 K": 0.986, "600 K": 1.02}}, "dielectric_response": {"method": "Perturbation theory in r²SCAN+rVV10 by our DFT code, on a shifted 2×2×2 mesh, with the ions' part from the harmonic modes at Γ. One soft mode can dominate that part in a cell.", "known_error": "These weren't themselves checked against measurements. In 356 oxide cells both constants were a median 2% above those of a method in VASP, whose static constant erred by about 25% against measured oxides. That one was 1.6 to 1.8 times too high for five of nine films with much La or Zr, and only 0.4 to 0.6 of the four highest measured constants, those of Nb₂O₅, SrTa₂O₆, LaLuO₃ and a bismuth borate.", "electronic_dielectric_constant": 3.83, "static_dielectric_constant": 14.2, "mean_born_charges_e": {"Al": 2.87, "N": -2.45, "O": -2.12, "Si": 3.12, "Sr": 2.6, "Zr": 4.33}}, "run_times": ["r²SCAN+rVV10 relaxation, perturbation theory with a field and Allen–Feldman sums in our DFT code (100 atoms): 388 s on 16 vCPUs (AMD EPYC)."]}